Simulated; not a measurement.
{"formula": "LiSn2As2", "space_group": "R-3m", "property": "sound speeds, the Debye temperature, and rough estimates of the thermal conductivity", "method": {"name": "Christoffel's equation for sound, starting from the crystal as relaxed in revPBE+D3", "program": "dft", "run_in": "revPBE+D3", "by_quantity": ["Debye temperature, longitudinal speed of sound, transverse speed of sound: revPBE+D3, from the elastic constants"], "in_general": "The elastic constants, from strained cells in the ground state's own method, give the speeds and the Debye temperature. Cahill's model gives the conductivity of a glass, and Slack's formula a rough one for the crystal, with no scattering calculated and the anharmonicity guessed from Poisson's ratio. In our test on 51 measured crystals, with r²SCAN's elastic constants, Slack's was typically off by a factor of 2.6, either way. The ground state's own program gives the stresses. Our own scripts fit the elastic constants to them, and apply the published formulas.", "caveats": ["The real crystal has Sn in place of some of this Li. This is the ideal LiSn₂As₂."]}, "structure": {"cell": {"a": 3.963, "c": 24.105}, "sites": [["Li", "3a", 0, 0, 0], ["Sn", "6c", 0, 0, 0.2146], ["As", "6c", 0, 0, 0.3926]], "relaxed_in": "revPBE+D3", "starting_structure": "a calculated one, made by putting other elements into a structure from the Materials Project or the Crystallography Open Database and relaxing it with the learned potential PET-OMat"}, "values": {"longitudinal_sound_speed_of_a_polycrystal_in_km/s": 3.8, "shear_sound_speed_of_a_polycrystal_in_km/s": 2.21, "Debye_mean_of_the_sound_speeds_in_km/s": 2.44, "highest_sound_speed_in_any_direction_in_km/s": 4.18, "lowest_sound_speed_in_any_direction_in_km/s": 2.03, "acoustic_impedance_of_a_polycrystal_in_MRayl": 22.8, "Debye_temperature_from_the_elastic_constants_in_K": 260, "least_lattice_thermal_conductivity_at_300_K_by_Cahill's_model_in_W/(m_K)": 0.56, "lattice_thermal_conductivity_at_300_K_by_Slack's_formula_in_W/(m_K)": null}, "notes_on_the_results": {"notes": ["Sound, from the elastic constants by the DFT code's revPBE+D3: in a polycrystal 3.80 km/s lengthwise and 2.21 in shear, from a bulk modulus of 47.3 GPa, a shear modulus of 29.3 GPa and a density of 5.99 g/cm³. Its acoustic impedance is 22.8 MRayl.", "The three waves' speeds in km/s are 4.15, 2.45 and 2.03 along a; 3.28, 2.12 and 2.12 along c. Over all directions they range from 2.03 to 4.18.", "Debye temperature: 260 K, from a mean speed of 2.44 km/s, which is over the single crystal's directions and weights the slowest waves most.", "Cahill's model gives 0.56 W/(m K) at 300 K for the conductivity that its lattice would have as a glass, which is roughly the least that it could have.", "In revPBE+D3 it is a metal, whose electrons carry and scatter heat, so Slack's estimate is left out."]}, "run_times": {"this_calculation": ["revPBE+D3 relaxation in a fixed cell for the elastic constants, 4 runs (5 atoms, 17×17×17 k-mesh): from 60 s to 75 s (both of those: 5 steps) on 16 vCPUs (AMD EPYC), summing to 4.4 min."]}}